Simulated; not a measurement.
{"formula": "Y3MgIn2", "space_group": "P4/mmm", "property": "orbital make-up of the electronic states", "method": {"name": "r²SCAN, with Löwdin's projections of the states", "program": "our DFT code", "known_error": "In our tests on 61 crystals, our DFT code and VASP agreed within 0.05 eV on a centre and 1 point on a share nine times in ten, but another choice of orbitals often changes a share by 10 to 60% of itself, and typically moves a centre by 0.1 eV, or by 0.3 for an early metal's d and 0.7 for a metal's p."}, "notes": ["Our DFT code projects the states on free atoms' orbitals, made orthogonal by Löwdin's method, and our own script averages over energy, so counts and shares are approximate.", "A shell's centre is the mean energy of the middle 80% of its filled states, over all its element's atoms, and its marks are the means around their 10% and 90% points. Its count includes its share of the bonds, so a formally empty shell has one too.", "Energies are from the Fermi level, and states are counted down to −17 eV. A shell may have gaps between its marks, so its centre is a mean and needn't be a level. Weight in a distant band can pull a mark far out, and the centre too.", "Densities of states are of both spins, and are converged to about 5%, except beside narrow peaks and in dips. Those at the Fermi level are averaged over about 0.1 eV, so beside a steep edge they take in its tail.", "The rest of the states lies in shells that aren't named, such as most elements' outer s, or in no orbital, as between the atoms. Most metals' empty p shells aren't projected on, so their neighbours' counts and shares take in part of that weight.", "The d shell of Y is wide enough to take in part of the neighbours' states, so its weight in the filled states and at the Fermi level can be too high.", "These states are calculated without spin–orbit coupling, which would split In 5p."], "caution": "The crystal's structure or ground state is in some doubt; see the notes after the results.", "structure": {"cell": {"a": 3.768, "c": 11.273}, "sites": [["Y", "1a", 0, 0, 0], ["Y", "2g", 0, 0, 0.3344], ["Mg", "1d", 0.5, 0.5, 0.5], ["In", "2h", 0.5, 0.5, 0.1722]], "relaxed_in": "r²SCAN", "starting_structure": "a calculated one from the Alexandria database"}, "values": {"filled_shells": {"Y 4d": {"electrons_per_atom": 2.2, "centre_eV": -1.56, "lower_mark_eV": -4.7, "upper_mark_eV": -0.2}, "In 5s": {"electrons_per_atom": 1.2, "centre_eV": -5.82, "lower_mark_eV": -7.1, "upper_mark_eV": -3.4}, "In 5p": {"electrons_per_atom": 2.4, "centre_eV": -2.02, "lower_mark_eV": -4.8, "upper_mark_eV": -0.6}}, "states_at_the_fermi_level_per_eV_per_atom": 0.55, "mean_states_per_eV_per_atom_in_ranges_from_the_fermi_level": {"−1.5 to 0 eV": 0.68, "−0.3 to 0 eV": 0.68, "0 to 0.3 eV": 0.5, "0 to 1.5 eV": 0.88}, "shares_at_the_fermi_level_percent": {"Y 4d": 79, "In 5p": 12, "In 5s": 1, "the rest": 8}, "states_at_the_fermi_level_per_eV_per_atom_of_its_element": {"Y 4d": 0.88, "In 5s": 0.024, "In 5p": 0.2}}, "ground_state": {"method": "r²SCAN", "program": "our DFT code", "energy_above_hull_meV_per_atom": 51, "magnetic_order": "none"}, "notes_on_the_results": {"notes": ["Within 1.5 eV of the Fermi level the density of states, per eV and atom and averaged over about 0.1 eV, is highest (1.36) at +1.00 eV. Within 1.5 eV of the Fermi level it is lowest (0.44) at +0.30 eV.", "The remaining notes are on the crystal's structure and ground state.", "Another structure of this formula, one from Alexandria in space group Cmmm, lies 24 meV per atom below the crystal."]}, "run_times": {"this_property": ["Our DFT code, r²SCAN single point with density of states (6 atoms, 400 k-points, 1,734-point k-mesh for the density of states): 30 s on 4 vCPUs (Intel Xeon)."]}}